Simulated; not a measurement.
{"material": "BaSi₆ on 4H-SiC(0001)", "family": "contacts to silicon carbide", "design": {"semiconductor": "4H-SiC", "face": "(0001)", "contact": "BaSi6"}, "name": "BaSi₆ on 4H-SiC(0001)", "semiconductor": "4H-SiC", "semiconductor_face": "(0001)", "contact": "BaSi6", "contact_structure": "relaxed from COD 8103027", "contact_space_group": "Cmcm", "spin": "none, so any magnetic order is left out", "terminating_element": null, "segregated_element": null, "method": "Periodic cells of alternating semiconductor and contact, each with two interfaces and its own orientation of the contact, which takes the strain. The learned potential PET-MAD chose each cell's endings and arrangement. Our DFT code then relaxed all but the semiconductor's middle in r²SCAN (PAW, 480 eV). A barrier joins r²SCAN's Fermi level to the bulk's HSE06 band edges through the electrostatic potential in that middle, with spin–orbit coupling in the valence edge. It is the named face's, and the interface energy is the mean of that face's and the opposite one's. The interface energy is against the bulk semiconductor and the strained contact, whose strain energy is the learned potential's, at the chemical potentials given, which are in the middle of any range that is left free, and against the pure element for any added atoms. That with no reservoir has each cell at the potentials that favour it least, of those that the two crystals allow. A relaxation has settled once its forces are under 0.12 eV/Å and the next step promises under 0.03 eV, or once they are under 0.35 eV/Å and two steps have gained under 0.03 eV.", "check_against_measurements": {"summary": "This method failed its comparison with measurements on such contacts. Against 8 published barriers of cleanly laid or reacted contacts on bare 6H-SiC, it was 0.39 eV off (root mean square), and 0.18 eV too high on average. Seven more, on oxygen-covered 3C-SiC, were 0.71 eV too low. Over all 15, the difference between two contacts was 0.51 eV off, which is worse than the 0.41 eV of predicting none, and had the right sign in only 12 of 23 pairs that differ by 0.2 eV or more. Most compounds, and interface energies, are unchecked. The calculated gaps are 0.11 to 0.14 eV under the measured ones in Hara's thesis (Kyoto University). So these values are this method's, and aren't known to be a real contact's.", "properties": {}}, "notes": ["with one cell, the barrier is that of the arrangement found, and another search could give a different one", "on this polar face the barrier is rough, as the potential's slope in the semiconductor's middle is followed in a straight line to the face", "every interface is clean and at 0 K; the search lets the outer 3 to 4 Å of each crystal mix, which for a reactive metal can take up most or all of the contact, as that may be only 11 Å thick", "the search is short and can miss the lowest arrangement, and the barriers have no image lowering or band bending", "the k-mesh is shifted to leave out the zone's centre, so states at a band's very edge aren't sampled; a negative barrier means that the Fermi level lies in the band, and its size is rough", "VASP supplied the band edges' small steps from the k-mesh to the true extrema, and the spin–orbit shift", "the search could add or remove outer atoms, so the element that meets the contact needn't be the one that usually ends this face"], "electron_barrier_eV": 1.32, "hole_barrier_eV": 1.81, "hse06_band_gap_eV": 3.14, "interface_energy_J_per_m2": 1.11, "interface_energy_with_no_reservoir_J_per_m2": 1.14, "values_are": "means over the cells", "cells_without_a_result": 0, "barrier_standard_error_eV": 0.27, "barrier_standard_error_is": "from the 0.27 eV by which such a contact's cells usually scatter", "chemical_potentials_against_the_elements_eV": {"Si": -0.05, "C": -0.66, "Ba": -0.32}, "cells": [{"contact_face": "(001)", "contact_strains_percent": [0.2, -6.5], "area_angstrom2": 65.5, "formula": "C72Ba10Si127", "electron_barrier_eV": 1.32, "hole_barrier_eV": 1.81, "interface_energy_J_per_m2": 1.11, "rough_electron_barrier_at_the_opposite_face_eV": 1.0, "k_mesh": [6, 2, 1], "largest_force_eV_per_angstrom": 0.113, "relaxation_settled": true, "thickest_mixed_layer_angstrom": 0.0, "contact_atoms": 57, "contact_atoms_over_3.6_angstrom_from_the_semiconductors": 45, "structure_from_the_learned_potential": {"lattice_angstrom": [[0.0, 5.327, 0.0], [-12.303, 0.0, 0.0], [3.319, 1.125, 43.801]], "species": ["Si", "Si", "Si", "Si", "Si", "Si", "Ba", "Ba", "Ba", "Ba", "Si", "Si", "Si", "Si", "Si", "Si", "Si", "Si", "Si", "Si", "Si", "C", "C", "C", "C", "C", "C", "C", "C", "Si", "Si", "Si", "Si", "Si", "Si", "Si", "Si", "C", "C", "C", "C", "C", "C", "C", "C", "Si", "Si", "Si", "Si", "Si", "Si", "Si", "Si", "C", "C", "C", "C", "C", "C", "C", "C", "Si", "Si", "Si", "Si", "Si", "Si", "Si", "Si", "C", "C", "C", "C", "C", "C", "C", "C", "Si", "Si", "Si", "Si", "Si", "Si", "Si", "Si", "C", "C", "C", "C", "C", "C", "C", "C", "Si", "Si", "Si", "Si", "Si", "Si", "Si", "Si", "C", "C", "C", "C", "C", "C", "C", "C", "Si", "Si", "Si", "Si", "Si", "Si", "Si", "Si", "C", "C", "C", "C", "C", "C", "C", "C", "Si", "Si", "Si", "Si", "Si", "Si", "Si", "Si", "C", "C", "C", "C", "C", "C", "C", "C", "Si", "Si", "Si", "Si", "Si", "Si", "Si", "Si", "C", "C", "C", "C", "C", "C", "C", "C", "Si", "Si", "Si", "Si", "Si", "Si", "Si", "Si", "Si", "Si", "Si", "Si", "Si", "Si", "Si", "Si", "Ba", "Ba", "Ba", "Si", "Si", "Si", "Si", "Si", "Si", "Si", "Si", "Si", "Si", "Si", "Si", "Si", "Si", "Si", "Si", "Si", "Si", "Ba", "Ba", "Ba", "Si", "Si", "Si", "Si", "Si", "Si", "Si", "Si", "Si", "Si", "Si", "Si"], "cartesian_positions_angstrom": [[-11.376, 3.143, -18.501], [-7.315, 4.858, -18.492], [-3.156, 1.508, -18.353], [-9.618, 4.628, -17.711], [-5.617, 1.148, -17.688], [-1.371, 3.111, -17.552], [-4.82, 3.859, -16.259], [-8.333, 1.643, -15.912], [-11.419, 3.842, -15.21], [-1.918, 0.974, -15.166], [-7.481, 4.245, -13.649], [-10.962, 1.108, -13.55], [-3.082, 3.652, -13.457], [-9.061, 0.282, -12.399], [-6.17, 0.411, -12.302], [-4.432, 2.121, -12.255], [-0.154, 5.115, -12.245], [-7.664, 2.316, -12.242], [-1.407, 2.577, -12.172], [-11.265, 2.923, -12.167], [-2.814, 0.274, -12.142], [-9.224, 0.019, -10.489], [-6.14, 0.012, -10.442], [-4.605, 2.612, -10.415], [-7.692, 2.66, -10.393], [-10.812, 2.682, -10.367], [-0.006, 5.329, -10.371], [-3.039, 5.322, -10.327], [-1.564, 2.656, -10.305], [-4.607, 4.416, -9.833], [-7.688, 4.448, -9.834], [-9.248, 1.786, -9.801], [-10.753, 4.463, -9.782], [-6.153, 1.771, -9.748], [-0.016, 1.77, -9.717], [-1.528, 4.431, -9.702], [-3.083, 1.765, -9.692], [-4.616, 4.428, -7.919], [-7.69, 4.442, -7.928], [-9.237, 1.774, -7.907], [-10.754, 4.45, -7.891], [-6.154, 1.77, -7.878], [-0.002, 1.77, -7.847], [-1.532, 4.438, -7.837], [-3.082, 1.771, -7.833], [-6.154, 3.552, -7.263], [-9.221, 3.552, -7.264], [-7.697, 0.884, -7.261], [-4.622, 0.873, -7.238], [-10.76, 0.888, -7.235], [-12.29, 3.553, -7.228], [-3.084, 3.552, -7.228], [-1.538, 0.887, -7.208], [-12.297, 3.553, -5.343], [-1.537, 0.889, -5.33], [-9.223, 3.55, -5.366], [-10.761, 0.887, -5.347], [-6.154, 3.552, -5.365], [-7.692, 0.885, -5.365], [-3.08, 3.554, -5.343], [-4.618, 0.881, -5.35], [-10.759, 4.439, -4.722], [-12.299, 1.776, -4.717], [-7.689, 4.439, -4.728], [-9.224, 1.776, -4.726], [-4.619, 4.437, -4.72], [-6.156, 1.775, -4.729], [-1.537, 4.438, -4.717], [-3.081, 1.775, -4.719], [-10.765, 4.44, -2.836], [-12.303, 1.776, -2.836], [-7.69, 4.44, -2.836], [-9.227, 1.776, -2.836], [-4.614, 4.44, -2.836], [-6.152, 1.776, -2.836], [-1.538, 4.44, -2.836], [-3.076, 1.776, -2.836], [-9.227, 5.327, -2.205], [-10.765, 2.664, -2.205], [-6.152, 5.327, -2.205], [-7.69, 2.664, -2.205], [-3.076, 5.327, -2.205], [-4.614, 2.664, -2.205], [0.0, 0.0, -2.205], [-1.538, 2.664, -2.205], [-9.227, 5.327, -0.312], [-10.765, 2.664, -0.312], [-6.152, 5.327, -0.312], [-7.69, 2.664, -0.312], [-3.076, 5.327, -0.312], [-4.614, 2.664, -0.312], [0.0, 0.0, -0.312], [-1.538, 2.664, -0.312], [-10.765, 4.44, 0.312], [-12.303, 1.776, 0.312], [-7.69, 4.44, 0.312], [-9.227, 1.776, 0.312], [-4.614, 4.44, 0.312], [-6.152, 1.776, 0.312], [-1.538, 4.44, 0.312], [-3.076, 1.776, 0.312], [-10.765, 4.44, 2.199], [-12.303, 1.776, 2.199], [-7.69, 4.44, 2.199], [-9.227, 1.776, 2.199], [-4.614, 4.44, 2.199], [-6.152, 1.776, 2.199], [-1.538, 4.44, 2.199], [-3.076, 1.776, 2.199], [-12.303, 3.552, 2.83], [-1.538, 0.888, 2.83], [-9.227, 3.552, 2.83], [-10.765, 0.888, 2.83], [-6.152, 3.552, 2.83], [-7.69, 0.888, 2.83], [-3.076, 3.552, 2.83], [-4.614, 0.888, 2.83], [-12.3, 3.546, 4.734], [-1.534, 0.888, 4.733], [-9.23, 3.559, 4.73], [-10.769, 0.885, 4.73], [-6.153, 3.55, 4.723], [-7.69, 0.895, 4.72], [-3.072, 3.556, 4.726], [-4.611, 0.887, 4.723], [-10.771, 4.44, 5.364], [-12.301, 1.771, 5.367], [-7.687, 4.451, 5.338], [-9.234, 1.779, 5.337], [-4.618, 4.437, 5.342], [-6.148, 1.771, 5.342], [-1.529, 4.437, 5.355], [-3.074, 1.781, 5.341], [-9.233, 1.78, 7.219], [-3.078, 1.785, 7.227], [-7.684, 4.462, 7.225], [-4.622, 4.434, 7.232], [-6.147, 1.767, 7.236], [-1.527, 4.434, 7.252], [-10.772, 4.441, 7.272], [-12.298, 1.77, 7.275], [-7.693, 2.679, 7.803], [-3.079, 5.33, 7.82], [-4.618, 2.66, 7.867], [-9.227, 0.012, 7.862], [-6.143, 5.323, 7.89], [-1.54, 2.654, 7.887], [-10.754, 2.661, 7.898], [-12.307, 5.329, 7.927], [-7.692, 2.703, 9.646], [-3.086, 5.33, 9.665], [-4.634, 2.644, 9.784], [-9.224, 0.021, 9.755], [-1.554, 2.635, 9.798], [-10.736, 2.659, 9.815], [-6.133, 5.312, 9.859], [-0.021, 5.331, 9.889], [-6.211, 1.804, 10.363], [-7.719, 4.433, 10.38], [-9.145, 1.782, 10.391], [-1.608, 4.417, 10.379], [-4.531, 4.402, 10.408], [-3.114, 1.721, 10.407], [-10.739, 4.448, 10.45], [-12.296, 1.818, 10.486], [-7.469, 1.93, 12.347], [-2.873, 4.317, 12.366], [-3.462, 1.206, 12.729], [-8.103, 4.169, 12.744], [-10.592, 4.333, 12.781], [-11.991, 2.342, 12.821], [-1.916, 2.598, 13.715], [-6.597, 0.349, 13.784], [-9.516, 1.531, 14.822], [-5.099, 3.172, 14.759], [-0.722, 5.21, 14.871], [-6.522, 0.433, 16.186], [-2.107, 2.409, 16.194], [-10.442, 4.139, 16.351], [-8.15, 4.227, 17.022], [-3.938, 0.78, 16.769], [-12.108, 2.536, 17.039], [-7.152, 2.208, 17.573], [-3.002, 4.11, 17.528], [-11.211, 0.482, 17.744], [-9.172, 1.384, 18.607], [-5.06, 3.144, 18.427], [-0.986, 4.932, 18.583], [-8.236, 4.707, 19.374], [-4.118, 1.142, 19.187], [-12.374, 2.934, 19.386], [-9.966, 3.125, 19.959], [-5.835, 4.86, 19.848], [-1.776, 1.328, 19.951], [-7.049, 2.102, 21.124], [-2.978, 3.899, 21.162], [-11.196, 0.355, 21.219], [-9.948, 3.106, 22.412], [-5.862, 4.849, 22.361], [-1.764, 1.353, 22.461], [-8.259, 4.724, 22.954], [-4.16, 1.132, 22.97], [-12.326, 2.988, 23.059], [-9.161, 1.381, 23.784], [-5.129, 3.104, 23.767], [-0.944, 4.98, 23.881], [-7.125, 2.195, 24.807], [-3.045, 3.949, 24.68], [-11.175, 0.582, 24.856]]}, "structure_relaxed_in_r2scan": {"lattice_angstrom": [[0.0, 5.327, 0.0], [-12.303, 0.0, 0.0], [3.389, 1.16, 43.833]], "species": ["Si", "Si", "Si", "Si", "Si", "Si", "Ba", "Ba", "Ba", "Ba", "Si", "Si", "Si", "Si", "Si", "Si", "Si", "Si", "Si", "Si", "Si", "C", "C", "C", "C", "C", "C", "C", "C", "Si", "Si", "Si", "Si", "Si", "Si", "Si", "Si", "C", "C", "C", "C", "C", "C", "C", "C", "Si", "Si", "Si", "Si", "Si", "Si", "Si", "Si", "C", "C", "C", "C", "C", "C", "C", "C", "Si", "Si", "Si", "Si", "Si", "Si", "Si", "Si", "C", "C", "C", "C", "C", "C", "C", "C", "Si", "Si", "Si", "Si", "Si", "Si", "Si", "Si", "C", "C", "C", "C", "C", "C", "C", "C", "Si", "Si", "Si", "Si", "Si", "Si", "Si", "Si", "C", "C", "C", "C", "C", "C", "C", "C", "Si", "Si", "Si", "Si", "Si", "Si", "Si", "Si", "C", "C", "C", "C", "C", "C", "C", "C", "Si", "Si", "Si", "Si", "Si", "Si", "Si", "Si", "C", "C", "C", "C", "C", "C", "C", "C", "Si", "Si", "Si", "Si", "Si", "Si", "Si", "Si", "C", "C", "C", "C", "C", "C", "C", "C", "Si", "Si", "Si", "Si", "Si", "Si", "Si", "Si", "Si", "Si", "Si", "Si", "Si", "Si", "Si", "Si", "Ba", "Ba", "Ba", "Si", "Si", "Si", "Si", "Si", "Si", "Si", "Si", "Si", "Si", "Si", "Si", "Si", "Si", "Si", "Si", "Si", "Si", "Ba", "Ba", "Ba", "Si", "Si", "Si", "Si", "Si", "Si", "Si", "Si", "Si", "Si", "Si", "Si"], "cartesian_positions_angstrom": [[-11.474, 3.124, -18.466], [-7.435, 4.882, -18.449], [-3.278, 1.435, -18.369], [-9.727, 4.603, -17.626], [-5.715, 1.163, -17.696], [-1.476, 3.036, -17.58], [-4.792, 3.891, -16.42], [-8.381, 1.554, -15.754], [-11.638, 3.819, -15.14], [-2.098, 1.098, -15.06], [-7.466, 4.33, -13.622], [-11.182, 1.089, -13.5], [-3.291, 3.658, -13.496], [-9.465, -0.299, -12.442], [-6.327, 0.565, -12.287], [-4.462, 2.078, -12.243], [-0.46, 5.243, -12.202], [-7.798, 2.453, -12.197], [-1.271, 2.942, -12.346], [-10.233, 2.755, -12.198], [-2.906, 0.204, -12.147], [-9.25, -0.008, -10.482], [-6.164, 0.044, -10.431], [-4.589, 2.625, -10.399], [-7.663, 2.676, -10.321], [-10.722, 2.663, -10.372], [-0.028, 5.329, -10.364], [-3.053, 5.32, -10.302], [-1.508, 2.683, -10.418], [-4.624, 4.432, -9.83], [-7.696, 4.46, -9.812], [-9.204, 1.76, -9.758], [-10.768, 4.443, -9.782], [-6.132, 1.784, -9.719], [0.022, 1.784, -9.79], [-1.532, 4.424, -9.699], [-3.041, 1.786, -9.741], [-4.618, 4.436, -7.91], [-7.687, 4.452, -7.902], [-9.215, 1.761, -7.873], [-10.761, 4.444, -7.888], [-6.137, 1.778, -7.849], [0.015, 1.781, -7.888], [-1.529, 4.436, -7.835], [-3.054, 1.784, -7.862], [-6.15, 3.561, -7.251], [-9.218, 3.553, -7.261], [-7.68, 0.884, -7.236], [-4.6, 0.883, -7.248], [-10.757, 0.887, -7.245], [-12.29, 3.549, -7.236], [-3.08, 3.556, -7.236], [-1.52, 0.895, -7.234], [-12.294, 3.55, -5.345], [-1.529, 0.892, -5.344], [-9.222, 3.551, -5.36], [-10.761, 0.887, -5.351], [-6.149, 3.556, -5.354], [-7.684, 0.887, -5.346], [-3.078, 3.554, -5.345], [-4.606, 0.885, -5.353], [-10.758, 4.439, -4.724], [-12.295, 1.775, -4.72], [-7.686, 4.44, -4.724], [-9.223, 1.776, -4.726], [-4.613, 4.441, -4.721], [-6.146, 1.777, -4.727], [-1.533, 4.441, -4.724], [-3.072, 1.776, -4.723], [-10.765, 4.44, -2.836], [-12.303, 1.776, -2.836], [-7.69, 4.44, -2.836], [-9.227, 1.776, -2.836], [-4.614, 4.44, -2.836], [-6.152, 1.776, -2.836], [-1.538, 4.44, -2.836], [-3.076, 1.776, -2.836], [-9.227, 5.327, -2.205], [-10.765, 2.664, -2.205], [-6.152, 5.327, -2.205], [-7.69, 2.664, -2.205], [-3.076, 5.327, -2.205], [-4.614, 2.664, -2.205], [0.0, 0.0, -2.205], [-1.538, 2.664, -2.205], [-9.227, 5.327, -0.312], [-10.765, 2.664, -0.312], [-6.152, 5.327, -0.312], [-7.69, 2.664, -0.312], [-3.076, 5.327, -0.312], [-4.614, 2.664, -0.312], [0.0, 0.0, -0.312], [-1.538, 2.664, -0.312], [-10.765, 4.44, 0.312], [-12.303, 1.776, 0.312], [-7.69, 4.44, 0.312], [-9.227, 1.776, 0.312], [-4.614, 4.44, 0.312], [-6.152, 1.776, 0.312], [-1.538, 4.44, 0.312], [-3.076, 1.776, 0.312], [-10.765, 4.44, 2.199], [-12.303, 1.776, 2.199], [-7.69, 4.44, 2.199], [-9.227, 1.776, 2.199], [-4.614, 4.44, 2.199], [-6.152, 1.776, 2.199], [-1.538, 4.44, 2.199], [-3.076, 1.776, 2.199], [-12.303, 3.552, 2.83], [-1.538, 0.888, 2.83], [-9.227, 3.552, 2.83], [-10.765, 0.888, 2.83], [-6.152, 3.552, 2.83], [-7.69, 0.888, 2.83], [-3.076, 3.552, 2.83], [-4.614, 0.888, 2.83], [-12.296, 3.546, 4.728], [-1.531, 0.888, 4.727], [-9.226, 3.557, 4.728], [-10.765, 0.884, 4.726], [-6.15, 3.549, 4.72], [-7.688, 0.894, 4.716], [-3.07, 3.556, 4.72], [-4.608, 0.887, 4.718], [-10.766, 4.438, 5.365], [-12.297, 1.772, 5.364], [-7.683, 4.451, 5.34], [-9.23, 1.777, 5.34], [-4.615, 4.438, 5.341], [-6.145, 1.769, 5.342], [-1.525, 4.437, 5.352], [-3.07, 1.782, 5.339], [-9.225, 1.778, 7.219], [-3.071, 1.784, 7.216], [-7.677, 4.459, 7.222], [-4.615, 4.434, 7.226], [-6.142, 1.766, 7.232], [-1.521, 4.434, 7.24], [-10.764, 4.44, 7.269], [-12.291, 1.771, 7.265], [-7.685, 2.679, 7.807], [-3.071, 5.331, 7.814], [-4.611, 2.66, 7.863], [-9.218, 0.009, 7.865], [-6.135, 5.321, 7.892], [-1.534, 2.654, 7.879], [-10.746, 2.658, 7.899], [-12.303, 5.33, 7.921], [-7.675, 2.7, 9.648], [-3.073, 5.333, 9.652], [-4.616, 2.646, 9.772], [-9.21, 0.014, 9.755], [-1.543, 2.643, 9.777], [-10.719, 2.655, 9.816], [-6.117, 5.31, 9.862], [-0.007, 5.334, 9.872], [-6.188, 1.803, 10.375], [-7.703, 4.428, 10.397], [-9.126, 1.772, 10.378], [-1.595, 4.424, 10.378], [-4.512, 4.4, 10.404], [-3.091, 1.726, 10.397], [-10.734, 4.447, 10.453], [-12.292, 1.824, 10.478], [-7.491, 1.918, 12.349], [-2.885, 4.357, 12.347], [-3.52, 1.241, 12.715], [-8.165, 4.15, 12.766], [-10.636, 4.344, 12.794], [-12.025, 2.368, 12.819], [-1.955, 2.601, 13.697], [-6.664, 0.324, 13.803], [-9.56, 1.53, 14.834], [-5.154, 3.154, 14.734], [-0.77, 5.197, 14.907], [-6.54, 0.446, 16.246], [-2.156, 2.385, 16.243], [-10.465, 4.135, 16.395], [-8.19, 4.264, 17.095], [-4.012, 0.762, 16.828], [-12.149, 2.55, 17.078], [-7.198, 2.229, 17.599], [-3.056, 4.089, 17.563], [-11.252, 0.49, 17.763], [-9.202, 1.378, 18.641], [-5.112, 3.136, 18.485], [-1.027, 4.928, 18.6], [-8.276, 4.712, 19.429], [-4.161, 1.13, 19.214], [-12.408, 2.93, 19.406], [-10.0, 3.111, 20.003], [-5.888, 4.859, 19.904], [-1.819, 1.318, 19.974], [-7.069, 2.078, 21.21], [-3.014, 3.866, 21.207], [-11.212, 0.326, 21.262], [-9.979, 3.098, 22.488], [-5.9, 4.848, 22.444], [-1.817, 1.331, 22.497], [-8.282, 4.719, 23.038], [-4.196, 1.136, 23.057], [-12.37, 2.944, 23.101], [-9.191, 1.377, 23.872], [-5.154, 3.114, 23.854], [-0.995, 4.942, 23.877], [-7.163, 2.2, 24.907], [-3.095, 4.006, 24.74], [-11.235, 0.539, 24.878]]}}], "run_times": ["structure search with the learned potential PET-MAD (209 atoms): 1,042 s on 16 vCPUs (AMD EPYC).", "r²SCAN relaxation in our DFT code (209 atoms): 721 s on 16 vCPUs (Intel Xeon).", "r²SCAN single point in our DFT code (209 atoms): 376 s on 16 vCPUs (AMD EPYC)."]}